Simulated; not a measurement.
{"fragment": "MoI2", "formula": "MoI2", "face": "Mo(110)", "about": "Part of a network of reactions for the thermal atomic layer deposition of Mo on itself. The slab was cut from the crystal at rev-vdW-DF2's lattice (a = 3.149 Å), and is 6.7 Å thick, with its lowest 50% of atoms held. In rev-vdW-DF2's tests of this slab with Cl, CO and an adatom, a finer k-mesh than the energies' moved an energy of adsorption by up to 0.03 eV (1.5%), a wider cell (where the site was the same) by 0.02 eV (0.8%), and more held layers by 0.02 eV (0.9%), where the percentages are of those energies' mean size. ", "method": "Plane-wave PAW DFT. rev-vdW-DF2 made the structures and vibrations, from starts that learned potentials proposed, and r²SCAN+rVV10, optB88-vdW and RPBE are single points on those structures. optB88-vdW is close kin to rev-vdW-DF2, so their agreement shows little, and RPBE has no dispersion, so it binds large fragments too weakly. A star marks what is adsorbed. Each fragment is alone in its cell on a clean face, where a film that grows is crowded and rough. Energies are electronic, with no zero-point energy unless they say so. The slab is Mo64, with its lowest 32 atoms held, in a cell of 1.12 nm² by 22.5 Å, with a dipole correction. Its k-mesh is 2×2 shifted for structures and 3×3 for energies, which are extrapolated from a Gaussian smearing of 0.2 eV. Each energy had a search for lower electronic states. rev-vdW-DF2's also tested for a magnet, and the other methods have spin only where it found one. Free molecules and solids were relaxed in rev-vdW-DF2 too, in cells and meshes of their own, and each method has one cutoff for them and the slab. Atoms count as bonded within 1.22 times the sum of their covalent radii plus 0.1 Å, and hollows of different stacking aren't told apart. Wavenumbers are with the slab held still, so by the reduced mass the stretch of a bond to one of its atoms is too low, by up to about half where that atom is much the lighter.", "search": "The learned potential PET-MAD relaxed 112 starts, which were made by docking it at random sites. It then tried 64 changes to the lowest. Another learned potential relaxed 144 more starts. DFT relaxed 5 of the proposed structures.", "known_errors": ["Against 9 binding energies of H, O and small molecules on Ru, Rh and Ir, derived from measurements, the mean absolute error was 0.33 eV (29% of the mean size) in rev-vdW-DF2, 0.49 (43%) in r²SCAN+rVV10, 0.33 (29%) in optB88-vdW and 0.29 (25%) in RPBE. In rev-vdW-DF2, all of them were too strong. RPBE's error is mostly that of NH₃ and two alkanes, which it binds too weakly or not at all. In rev-vdW-DF2, 7 differences between them of over 0.2 eV (0.61 on average) were 25% off, and 100% had the right sign. So rev-vdW-DF2 missed our pass mark (0.2 eV and 25%, with differences under 50% off and 85% right in sign). Trends between faces are barely tested. No measured case had a halogen, a precursor or a large ligand, or was on Mo or a compound.", "In all 26 whole reactions that were checked against tabulated enthalpies (of metal halides, carbonyls and RuO₄), all four methods put the way from the gaseous precursor to the film too far uphill, by a mean 1.6 to 1.9 eV a molecule (47% to 57% of the mean size). Their spread doesn't show this error, and how it's shared among the steps is unknown.", "A random 75 early fragments were searched again, about three times as hard and from another seed. In rev-vdW-DF2 that found a state over 0.1 eV lower (3% of a mean formation energy) in 6 of them, by at most 0.8 eV. The larger ones among them had had about 50 to 65 starts on PET-MAD, where later ones have 112."], "first_starts_that_became_something_else_on_PET-MAD": {"MoI* + I*": 34, "Mo* + 2 I*": 20}, "formation_energy_eV": {"reaction": "Mo(solid) + 2 HI(g) → MoI2* + H2(g)", "rev-vdW-DF2": -4.01, "r²SCAN+rVV10": -4.34, "optB88-vdW": -4.08, "RPBE": -2.97, "range": "1.37 eV, 36% of their mean size (0.33 eV without RPBE)", "signs": "agree"}, "in_rev-vdW-DF2": {"bonded": "Mo to 4 Mo; I to 3 Mo (×2)", "bonds_to_the_slab_Å": {"Mo1–Mo(s)": [2.37, 2.41, 2.79, 2.79], "I2–Mo(s)": [2.83, 2.89, 2.9], "I3–Mo(s)": [2.83, 2.89, 2.9]}, "bader_charge_e": -0.83, "bader_charges_e": {"Mo1": -0.01, "I2": -0.41, "I3": -0.41}, "work_function_eV": {"clean": 4.84, "with_it": 4.2}, "d_band_centre_of_the_bonded_atoms_when_clean_eV": -0.21, "largest_move_of_a_slab_atom_Å": 0.13, "wavenumbers_cm-1": "38 60 60 62 68 113 116 134 230", "poses_and_their_eV_above_it_on_the_structures_mesh": [["Mo to 4 Mo; I to 3 Mo (×2)", 0.0], ["Mo to 4 Mo; I to 3 Mo (×2)", 0.1], ["Mo to 4 Mo; I to 3 Mo (×2)", 0.32]], "structure_Å": "Mo1 0.00 0.00 1.80; I2 -3.36 0.38 2.39; I3 1.46 -3.03 2.39; Mo(s) -0.93 -1.30 -0.01; Mo(s) -1.82 1.32 0.13; Mo(s) 1.84 -1.27 0.13; Mo(s) 0.90 1.29 0.03; Mo(s) -3.64 -1.31 0.05; Mo(s) -4.64 1.35 0.06; Mo(s) -0.03 -3.86 0.05; Mo(s) 2.81 -3.92 0.06"}, "doubts": ["Some of these results are doubtful; see the notes after them."], "notes_on_the_results": {"doubts": ["In DFT 1 of its 5 starts didn't stay whole, and the lowest of those became MoI* + I*, so this minimum may be a high and short-lived one, whose energy is no guide to how strongly the face binds it."]}, "run_times": ["a search for a fragment's poses with the learned potential PET-MAD (67 atoms): 333 s on 16 vCPUs (AMD EPYC).", "relaxations with a learned potential, and not DFT (67 atoms): 10 s on one shared H100.", "rev-vdW-DF2 relaxation of a slab, 6 runs (64 to 67 atoms): 29 to 156 s each on 16 vCPUs (AMD EPYC).", "rev-vdW-DF2 single point on a slab, with a search for lower electronic states, 3 runs (64 to 67 atoms): 19 to 1,326 s each on 16 vCPUs (AMD EPYC, Intel Xeon).", "r²SCAN+rVV10 single point on a slab, with a search for lower electronic states, 2 runs (64 to 67 atoms): 123 to 534 s each on 16 vCPUs (AMD EPYC, Intel Xeon).", "optB88-vdW single point on a slab, with a search for lower electronic states, 2 runs (64 to 67 atoms): 37 to 42 s each on 16 vCPUs (AMD EPYC).", "RPBE single point on a slab, with a search for lower electronic states, 2 runs (64 to 67 atoms): 32 to 160 s each on 16 vCPUs (AMD EPYC, Intel Xeon).", "rev-vdW-DF2 force constants of an adsorbate by finite differences in the DFT code (67 atoms): 374 s on 16 vCPUs (Intel Xeon)."]}